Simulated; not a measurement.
{"series": "Binding of NH₃, to give M(I) with 2 × ammonia, at a net charge of +1", "what_changes": "the element M", "about": "These values are gathered from the members' own records, and the series may have further members that aren't given here. A pair of members is compared in the methods that have both. The methods disagree on it if two put it in opposite orders, each by more than any stated margin, and it's otherwise too close to tell if one is within that margin. Signs are counted likewise. A percentage is null where the mean size is within the margin. Agreement between methods doesn't show that they're right.", "quantities": [{"quantity": "log₁₀ K of binding, with 12 outer waters", "methods_and_checks": ["Single points in def2-TZVPD and SMD water, with any CCSD(T) in a local approximation (DLPNO) and near its basis limit, on B3LYP-D4's structures and vibrations of the lowest forms that a learned potential proposed, at 25 °C. Any CCSD(T) has ωB97M-V's outer waters. All methods share their arrangements, which scatter by about 6 kJ/mol a solute, so small differences between members may be chance. Against 553 binding constants that were measured, or follow from measured constants, ωB97M-V's values with 12 outer waters were 2.5 powers of ten off on average (50% of their mean size), with a mean error of +1.8. The other methods' average misses were: PBE0-D3(BJ) 3.3, r²SCAN-D4 2.9, CCSD(T) 2.5 (on 131). Between like-charged cases that differ only in the ion or the ligand, the 2741 changes were off by 67% of their measured mean size, and 92% of the 1754 of a power of ten or more had the right sign. Within one oxidation state, the 2708 changes were off by 67% of their measured mean size, and 92% of the 1736 of a power of ten or more had the right sign. The check of ωB97M-V, whose marks were 2 powers of ten, 50% and 85%, was missed."], "members": [{"member": "Cu", "note": "[Cu(NH₃)(H₂O)₂]⁺ + NH₃ ⇌ [Cu(NH₃)₂]⁺ + 2 H₂O.", "ωB97M-V": 5.8, "PBE0-D3(BJ)": 5.8, "r²SCAN-D4": 6.0, "CCSD(T)": 8.1}, {"member": "Ag", "note": "[Ag(NH₃)(H₂O)]⁺ + NH₃ ⇌ [Ag(NH₃)₂]⁺ + H₂O.", "ωB97M-V": 3.5, "PBE0-D3(BJ)": 3.0, "r²SCAN-D4": 3.0}, {"member": "Au", "note": "[Au(NH₃)(H₂O)]⁺ + NH₃ ⇌ [Au(NH₃)₂]⁺ + H₂O.", "ωB97M-V": 11.7, "PBE0-D3(BJ)": 11.8, "r²SCAN-D4": 11.1, "CCSD(T)": 12.8}], "agreement": {"margin": 0.5, "all methods": {"on_each_member's_sign": {"agree": 3, "disagree": 0}, "on_each_pair's_order": {"agree": 3, "disagree": 0}}, "PBE0-D3(BJ) against ωB97M-V": {"on_each_member's_sign": {"agree": 3, "disagree": 0}, "on_each_pair's_order": {"agree": 3, "disagree": 0}, "mean_difference": -0.133, "mean_absolute_difference_as_percent_of_the_mean_size": 2.9, "mean_absolute_difference_in_changes_between_members_as_percent_of_their_mean_size": 7.3}, "r²SCAN-D4 against ωB97M-V": {"on_each_member's_sign": {"agree": 3, "disagree": 0}, "on_each_pair's_order": {"agree": 3, "disagree": 0}, "mean_difference": -0.3, "mean_absolute_difference_as_percent_of_the_mean_size": 6.2, "mean_absolute_difference_in_changes_between_members_as_percent_of_their_mean_size": 9.8}, "CCSD(T) against ωB97M-V": {"on_each_member's_sign": {"agree": 2, "disagree": 0}, "on_each_pair's_order": {"agree": 1, "disagree": 0}, "mean_difference": 1.7, "mean_absolute_difference_as_percent_of_the_mean_size": 19.4, "mean_absolute_difference_in_changes_between_members_as_percent_of_their_mean_size": 20.3}}}, {"quantity": "log₁₀ K of binding, with no outer waters", "methods_and_checks": ["Single points in def2-TZVPD and SMD water, with any CCSD(T) in a local approximation (DLPNO) and near its basis limit, on B3LYP-D4's structures and vibrations of the lowest forms that a learned potential proposed, at 25 °C. Each species' form was chosen by ωB97M-V, allowing for outer waters, and so needn't be its lowest without them, or in another method. Against 553 binding constants that were measured, or follow from measured constants, ωB97M-V's values with no outer waters were 9.3 powers of ten off on average (185% of their mean size), with a mean error of +9.3. The other methods' average misses were: PBE0-D3(BJ) 10.0, r²SCAN-D4 10.1, LC-ωPBE-D3(BJ) 10.4, CCSD(T) 9.1 (on 188). Between like-charged cases that differ only in the ion or the ligand, the 2741 changes were off by 121% of their measured mean size, and 93% of the 1754 of a power of ten or more had the right sign. Within one oxidation state, the 2708 changes were off by 120% of their measured mean size, and 93% of the 1736 of a power of ten or more had the right sign. The check of ωB97M-V, whose marks were 2 powers of ten, 50% and 85%, was missed."], "members": [{"member": "Cu", "note": "[Cu(NH₃)(H₂O)₂]⁺ + NH₃ ⇌ [Cu(NH₃)₂]⁺ + 2 H₂O.", "ωB97M-V": 8.4, "PBE0-D3(BJ)": 9.4, "r²SCAN-D4": 8.7, "LC-ωPBE-D3(BJ)": 9.7, "CCSD(T)": 10.6}, {"member": "Ag", "note": "[Ag(NH₃)(H₂O)₃]⁺ + NH₃ ⇌ [Ag(NH₃)₂]⁺ + 3 H₂O.", "ωB97M-V": 9.1, "PBE0-D3(BJ)": 11.2, "r²SCAN-D4": 10.1, "LC-ωPBE-D3(BJ)": 11.2, "CCSD(T)": 11.5}, {"member": "Au", "note": "[Au(NH₃)(H₂O)]⁺ + NH₃ ⇌ [Au(NH₃)₂]⁺ + H₂O.", "ωB97M-V": 12.4, "PBE0-D3(BJ)": 13.7, "r²SCAN-D4": 13.2, "LC-ωPBE-D3(BJ)": 13.4, "CCSD(T)": 13.4}], "agreement": {"margin": 0.5, "all methods": {"on_each_member's_sign": {"agree": 3, "disagree": 0}, "on_each_pair's_order": {"agree": 3, "disagree": 0}}, "PBE0-D3(BJ) against ωB97M-V": {"on_each_member's_sign": {"agree": 3, "disagree": 0}, "on_each_pair's_order": {"agree": 3, "disagree": 0}, "mean_difference": 1.47, "mean_absolute_difference_as_percent_of_the_mean_size": 14.7, "mean_absolute_difference_in_changes_between_members_as_percent_of_their_mean_size": 27.5}, "r²SCAN-D4 against ωB97M-V": {"on_each_member's_sign": {"agree": 3, "disagree": 0}, "on_each_pair's_order": {"agree": 3, "disagree": 0}, "mean_difference": 0.7, "mean_absolute_difference_as_percent_of_the_mean_size": 7.0, "mean_absolute_difference_in_changes_between_members_as_percent_of_their_mean_size": 17.5}, "LC-ωPBE-D3(BJ) against ωB97M-V": {"on_each_member's_sign": {"agree": 3, "disagree": 0}, "on_each_pair's_order": {"agree": 3, "disagree": 0}, "mean_difference": 1.47, "mean_absolute_difference_as_percent_of_the_mean_size": 14.7, "mean_absolute_difference_in_changes_between_members_as_percent_of_their_mean_size": 27.5}, "CCSD(T) against ωB97M-V": {"on_each_member's_sign": {"agree": 3, "disagree": 0}, "on_each_pair's_order": {"agree": 3, "disagree": 0}, "mean_difference": 1.87, "mean_absolute_difference_as_percent_of_the_mean_size": 18.7, "mean_absolute_difference_in_changes_between_members_as_percent_of_their_mean_size": 35.0}}}, {"quantity": "the product's shortest bond from the centre to that ligand, in Å", "methods_and_checks": ["B3LYP-D4 in C-PCM water, with no outer waters. Each species' form was chosen by ωB97M-V, allowing for outer waters, and so needn't be its lowest without them, or in another method."], "members": [{"member": "Cu", "note": "In [Cu(NH₃)₂]⁺.", "B3LYP-D4": 1.919}, {"member": "Ag", "note": "In [Ag(NH₃)₂]⁺.", "B3LYP-D4": 2.134}, {"member": "Au", "note": "In [Au(NH₃)₂]⁺.", "B3LYP-D4": 2.064}]}]}